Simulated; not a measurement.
{"formula": "Hf4NbC5", "space_group": "R-3m", "property": "surface energy and work function", "of": {"face": "(0 0 0 1)", "termination": "half a plane of Nb, with C at 1.27 Å beneath it as cut"}, "method": {"name": "r²SCAN on a slab", "program": "dft", "known_error": "In our r²SCAN tests, work functions were 0.2 eV too low on average and up to 0.7 (37 faces of 16 crystals), and five elements' mean surface energies within 21% of measurement; compounds' are untested."}, "notes": ["The surface stress is rough: in our test on one face of a metal, it went from 0.8 to 1.9 N/m with the mesh and the thickness.", "The cut leaves half of one plane on each side, and a face that ends in a whole plane can have very different values.", "The cut breaks 32.7 Hf–Nb (3.23 Å), 32.7 Nb–C (2.27 Å) and 21.8 Nb–Nb (3.26 Å) bonds per nm², for the two new faces together.", "The slab is bare and stoichiometric. A learned potential (PET-OMat) chose its cut and starting positions, from which r²SCAN relaxed it. A reconstruction may have been missed, and no other thickness was tried.", "The values leave out spin–orbit coupling.", "The remaining notes are on the crystal's structure and ground state.", "Another structure of this formula, one from Alexandria in space group I4/m, lies 5 meV per atom below the crystal."], "values": {"surface_energy_J_per_m2": 3.95, "work_function_eV": 3.03, "tensile_surface_stress_averaged_over_directions_N_per_m": -2.3, "outer_atoms_move_out_from_slab_middle_A": {"Nb": -0.3}}, "structure": {"cell": {"a": 3.256, "c": 39.907}, "sites": [["Hf", "6c", 0, 0, 0.2003], ["Hf", "6c", 0, 0, 0.3992], ["Nb", "3a", 0, 0, 0], ["C", "3b", 0, 0, 0.5], ["C", "6c", 0, 0, 0.0992], ["C", "6c", 0, 0, 0.3015]], "relaxed_in": "r²SCAN", "starting_structure": "a calculated one, made by putting other elements into a structure from the Materials Project or the Crystallography Open Database and relaxing it with the learned potential PET-OMat", "slab": {"atoms": 20, "thickness_A": 13.3, "surface_cell": {"a": 3.26, "b": 5.64, "gamma": 90.0}}}, "ground_state": {"method": "r²SCAN", "program": "dft", "energy_above_hull_meV_per_atom": 7, "magnetic_order": "none"}, "run_times": {"this_property": ["The learned potential PET-OMat, first guess at the structure, which DFT may not use (10 atoms): 8 s on 4 vCPUs (Intel Xeon).", "The learned potential PET-OMat, screening and relaxations of candidate slabs, 3 runs (at most 112 atoms): from 29 s (1 face) to 1.7 min (14 faces) on 16 vCPUs, summing to 3.1 min.", "r²SCAN relaxation in a fixed cell (50 atoms, 36 k-points, cell with vacuum, 6 steps): 6 s on one H100 GPU.", "r²SCAN relaxation in a fixed cell, 3 runs (cell with vacuum): from 24 s (20 atoms, 84 k-points, 5 steps) to 2.4 min (80 atoms, 18 k-points, 6 steps) on 16 vCPUs (AMD EPYC), summing to 4.5 min.", "r²SCAN single point, 2 runs: 6.4 min (10 atoms, 1,972 k-points) and 11 min (50 atoms, 68 k-points, cell with vacuum) on 4 vCPUs (Intel Xeon).", "r²SCAN single point, 6 runs: from 34 s (20 atoms, 170 k-points, cell with vacuum) to 3.0 min (80 atoms, 45 k-points, cell with vacuum) on 16 vCPUs, summing to 8.8 min.", "Together these used 5.5 vCPU-hours and 6 s of an H100.", "These runs were for 4 cuts of its faces together."]}}